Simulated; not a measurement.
{"formula": "CsKVBr6", "space_group": "Cm", "property": "magnetic ground state among collinear orders", "method": {"name": "r²SCAN+U+rVV10 (U = 1 eV on V)", "program": "dft", "known_error": "On oxides and halides with a U in our tests, it told rightly whether a magnet has a net moment or is an antiferromagnet in 158 of 184, missed measured ordered moments by 0.3 μB on average, and gave an order to 10 of 11 that really have none. Its competing phases and elements may have used any of our builds. Put on one zero, their energies agreed within 0.13 meV per atom in nine of ten, but about one magnetic run in fifty ended in another state."}, "notes": ["The moments are spins alone, and a site's is that within a sphere whose radius is about 0.4 of its atom's shortest bond.", "A label such as Br3 counts that element's sites, in the structure's order.", "In our tests on five chlorides and bromides, the gap in r²SCAN with a U was up to 1.5 eV too narrow.", "A U can give moments to a compound with one d electron that really has none, as it does the metal SrVO₃, and VO₂, whose ions really pair.", "With a U, an order of the d orbitals can distort a crystal far more than it really does."], "caution": "Some of these results are doubtful; see the notes after them.", "values": {"magnetic_order": "ferromagnetic", "kind_of_order_is_decided_in_this_method": false, "net_moment_μB_per_formula_unit": 1.0, "magnetisation_T": 0.041, "site_moments_μB": {"V": 1.11, "Br3": -0.03, "Br4": -0.03}, "list_of_orders": [{"order": "parallel spins", "energy_meV_per_magnetic_atom": 0}, {"order": "spins opposed in all of the V–V pairs at 6.14 Å, none at 7.23 Å and none at 7.31 Å", "energy_meV_per_magnetic_atom": 0.1}, {"order": "spins opposed in all of the V–V pairs at 6.14 Å, all at 7.23 Å and half at 7.31 Å", "energy_meV_per_magnetic_atom": 0.2}, {"order": "spins opposed in none of the V–V pairs at 6.14 Å, all at 7.23 Å and half at 7.31 Å", "energy_meV_per_magnetic_atom": 0.2}]}, "structure": {"cell": {"a": 12.707, "b": 7.229, "c": 6.135, "beta": 90.2}, "sites": [["Cs", "2a", 0, 0, 0], ["K", "2a", 0.3389, 0, 0.4725], ["V", "2a", 0.6687, 0, 0.2627], ["Br", "2a", 0.506, 0, 0.0289], ["Br", "2a", 0.8298, 0, 0.4966], ["Br", "4b", 0.089, 0.2582, 0.4953], ["Br", "4b", 0.2483, 0.2572, 0.0303]], "relaxed_in": "r²SCAN+U+rVV10 (U = 1 eV on V)", "starting_structure": "a calculated one from the Alexandria database"}, "ground_state": {"method": "r²SCAN+U+rVV10", "program": "dft", "energy_above_hull_meV_per_atom": 41}, "notes_on_the_results": {"notes": ["By their coarse meshes of k-points, the list's energies can be several meV off.", "The crystal's relaxation moved far from the starting structure.", "The crystal's relaxation began in space group P312 with 9 atoms in the primitive cell, and didn't keep that symmetry.", "The magnetic order is undecided, since the lowest states are too close to rank with confidence. One of them has opposed spins and no net moment, and the values are for another.", "This is the lowest state found from 11 collinear starts. The list's distances and energies, per V, are from rougher runs with fewer k-points, on the structure relaxed from parallel spins. With the full k-points, and relaxed only where that promised a gain, the best other state lies 0.2 meV per V higher. The gap depends on the order: in r²SCAN+U+rVV10 and on the same k-points, another state, with opposed spins and no net moment, has a gap that is 0.12 eV wider. In the rougher runs, an opposed order at +0.2 meV per V has a gap in r²SCAN+U+rVV10 that is 0.22 eV wider than parallel spins'. The list leaves out further states, from +1.0 up.", "The electrons with a U may settle in several states, and this is the lowest that a search found in this cell. The orbitals with a U have less symmetry than the starting structure, and the atoms were free to follow. A run that starts from free atoms' orbitals, with high parallel spins, ends instead in a metal. That lies 30 meV per atom above the lowest state that a search of the orbitals finds, with both on a starting guess that a learned potential had relaxed and DFT hadn't."]}}